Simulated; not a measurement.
{"formula": "Zr3CoIr2ZnAl2", "space_group": "Amm2", "property": "Mössbauer parameters", "of": {"nucleus": "193Ir"}, "method": {"name": "r²SCAN", "program": "dft", "known_error": "These runs use the DFT code's usual PAW data, as the ground state did."}, "notes": ["The hyperfine field rests on the calculated magnetic order, leaves out its orbital and dipolar parts, which can be as large, and isn't given as a value. It has hardly been tested at this nucleus, and may be several times off.", "Spin–orbit coupling is left out, which can move the gradients at and beside Ir. In our tests it moved some heavy elements' by next to nothing, and Bi's in Bi₂Se₃ by over half.", "The gradients are those of the magnetic state, whose order, uneven filling of the orbitals or slight distortion can give a site a gradient or an asymmetry that the structure's symmetry forbids.", "The remaining notes are on the crystal's structure and ground state.", "r²SCAN puts the magnetic metals Cr, Fe and Co too low in energy beside many of their compounds, so one that has been made can seem unstable, most of all where that element is among its competing phases.", "r²SCAN can give a metal moments that are too large, or that the real one lacks, and can choose the wrong order."], "caution": "The crystal's structure or ground state is in some doubt; see the notes after the results.", "values": {"sites": {"Ir": {"isomer_shift_mm_per_s": 1.94, "quadrupole_splitting_mm_per_s": 5.9, "Vzz_1e21_V_per_m2": 38.1, "asymmetry": 0.14, "Vzz_axis": "along a", "contact_hyperfine_field_T": null}}}, "structure": {"cell": {"a": 3.356, "b": 12.386, "c": 7.216}, "sites": [["Zr", "2a", 0, 0, 0], ["Zr", "4d", 0, 0.196, 0.3926], ["Co", "2a", 0, 0, 0.5969], ["Ir", "4e", 0.5, 0.1698, 0.0897], ["Zn", "2b", 0.5, 0, 0.3378], ["Al", "4e", 0.5, 0.1252, 0.7221]], "relaxed_in": "r²SCAN", "starting_structure": "a calculated one from the Open Quantum Materials Database"}, "ground_state": {"method": "r²SCAN", "program": "dft", "energy_above_hull_meV_per_atom": 63, "magnetic_order": "antiferromagnetic", "kind_of_order_is_decided_in_this_method": false}, "notes_on_the_results": {"notes": ["The parameters are for atoms at rest. Velocities are for the γ ray of 73 keV. The splitting has the sign of eQVzz, for the ground level's tabulated quadrupole moment Q of +751 mb (Stone, IAEA, INDC(NDS)-0833, 2021).", "At Ir the calculation gives a contact hyperfine field of size 1.6 to 4.0 T.", "By Löwdin's projections in the DFT code, Ir's d orbitals hold 8.06 electrons, and dxy + dx²−y² − (dxz + dyz)/2 − dz² is +0.04, with z along the axis of Vzz. These counts move charge from anions to cations, so they compare only between sites with like neighbours, and to about 0.03 electron. A positive imbalance makes Vzz more positive, but uneven p orbitals, which aren't counted, often outweigh it.", "The isomer shift is against Ir metal, from the density at the nucleus by a straight line that is fitted to the measured shifts of 7 sites. So few sites make the known error itself unsure, and five of them are complex ions, which we calculated in salts of our own choice.", "The remaining notes are on the crystal's structure and ground state.", "The magnetic order is undecided, since the lowest states are too close to rank with confidence."]}, "run_times": {"this_property": ["r²SCAN single point with electric field gradients (18 atoms, 616 k-points, spin-polarised): 6.9 min on 16 vCPUs (Intel Xeon).", "r²SCAN single point with electric field gradients on a coarser k-mesh as a check (18 atoms, 300 k-points, spin-polarised): 2.3 min on 16 vCPUs (Intel Xeon).", "r²SCAN single point (18 atoms, 312 k-points, spin-polarised): 3.9 min on 16 vCPUs (AMD EPYC).", "Together these used 3.5 vCPU-hours."]}}